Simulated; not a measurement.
{"formula": "NaIn(SeO4)2", "space_group": "C2/m", "property": "Bader charges", "method": {"name": "r²SCAN, with Bader's analysis of the density", "program": "our DFT code", "known_error": "In our tests on over 100 crystals, our DFT code's and VASP's mean charges of an element differed by 0.01 e in the median, and by about 0.3 e at most, in perchlorates, where our DFT code's match a calculation with all the electrons."}, "notes": ["Sites are numbered by element in the order of the structure's list, and are given only where an element's atoms differ by 0.05 e or more.", "A Bader charge is not an oxidation state: in a salt it's usually smaller, and in an alloy it also counts how the atoms share the space.", "Our own script averages the atoms' charges, and gives any maximum of the density on a bond between two like atoms of a non-metal or metalloid to those atoms.", "The remaining notes are on the crystal's structure and ground state.", "The gap in r²SCAN is typically 20 to 30% too narrow, by our tests."], "structure": {"cell": {"a": 8.41, "b": 5.579, "c": 7.279, "beta": 90.88}, "sites": [["Na", "2a", 0, 0, 0], ["In", "2c", 0, 0, 0.5], ["Se", "4i", 0.3617, 0, 0.7318], ["O", "4i", 0.2508, 0, 0.5424], ["O", "4i", 0.2696, 0, 0.9231], ["O", "8j", 0.0218, 0.2588, 0.279]], "relaxed_in": "r²SCAN", "starting_structure": "a calculated one, made by putting other elements into a structure from the Materials Project or the Crystallography Open Database and relaxing it with the learned potential PET-OMat"}, "values": {"mean_charges_e": {"Na": 0.91, "In": 2.11, "Se": 3.0, "O": -1.13}, "charges_of_unlike_sites_e": {"O1": -1.13, "O2": -1.07, "O3": -1.15}, "mean_basin_volumes_Å3": {"Na": 8.9, "In": 11.5, "Se": 8.4, "O": 16.4}}, "ground_state": {"method": "r²SCAN", "program": "our DFT code", "energy_above_hull_meV_per_atom": 0, "magnetic_order": "none"}, "run_times": {"this_property": ["Our DFT code, r²SCAN single point with Bader charges (12 atoms, 240 k-points): 16 s on 4 vCPUs (AMD EPYC)."]}}